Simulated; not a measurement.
{"formula": "Cs2PaBr2Cl4", "space_group": "C2/m", "property": "band gap", "method": {"name": "HSE06, without phonons or spin–orbit coupling", "program": "dft", "known_error": "We have no test on such magnets, and in our tests on four magnetic dioxides of actinides HSE06 missed the measured gap by 0.3 eV on average."}, "notes": ["Spin–orbit coupling, which is left out, splits a partly filled f shell, and may change this gap markedly.", "Coordinates of k are in the reciprocal axes of the conventional cell.", "The remaining notes are on the crystal's structure and ground state.", "Few compounds of Pa have been made, so a missing competing phase is likelier than usual.", "A partly filled 5f shell has several states in r²SCAN, and a calculation can end in one that is up to 0.1 eV per atom above the lowest, with another gap and another ranking of the magnetic orders.", "r²SCAN puts the filled 5f levels of protactinium too high and the empty ones too low, so the real gap may be much wider than r²SCAN's, as it was by 1.5 to 2 eV in our tests of three dioxides.", "r²SCAN+rVV10 can choose the wrong magnetic order, or give one to a crystal that really has none."], "caution": "The crystal's structure or ground state is in some doubt; see the notes after the results.", "structure": {"cell": {"a": 13.281, "b": 7.53, "c": 6.087, "beta": 91.32}, "sites": [["Cs", "4i", 0.3394, 0, 0.262], ["Pa", "2a", 0, 0, 0], ["Br", "4i", 0.1759, 0, 0.753], ["Cl", "8j", 0.0815, 0.254, 0.2442]], "relaxed_in": "r²SCAN+rVV10", "starting_structure": "a calculated one from the Alexandria database"}, "values": {"band_gap_eV": 3.34, "gap_type": "direct", "valence_top_at": "zone-boundary point k = (1, 0, 0)", "conduction_bottom_at": "zone-boundary point k = (1, 0, 0)", "least_direct_gap_eV": 3.34, "band_gap_with_spin_orbit_eV": null}, "ground_state": {"method": "r²SCAN+rVV10", "program": "dft", "energy_above_hull_meV_per_atom": 3, "band_gap_eV": 1.23, "band_gap_with_spin_orbit_eV": 1.02, "magnetic_order": "ferromagnetic", "kind_of_order_is_decided_in_this_method": false}, "notes_on_the_results": {"notes": ["Both edges belong to the majority spin.", "HSE06 with spin–orbit coupling isn't set up here for magnets. The change that the coupling makes in r²SCAN+rVV10 would leave a gap of 3.13 eV, but what it does to this partly filled shell there needn't hold in HSE06.", "The remaining notes are on the crystal's structure and ground state.", "The ground state's moments on protactinium are the spins alone, without the orbital moments that spin–orbit coupling brings. The real moments on protactinium, and their order, may be quite different, or they may vanish.", "The magnetic order is undecided, since the lowest states are too close to rank with confidence.", "The gap depends on the order: in r²SCAN+rVV10 and on the same k-points, another state, with opposed spins and no net moment, has a gap that is 0.08 eV wider."]}, "run_times": {"this_property": ["HSE06 single point with band energies, 2 runs (9 atoms, 30 k-points, bands at 6 k-points, spin-polarised): 3.0 to 4.8 min each on 16 vCPUs.", "PBEsol+U single point, 2 runs (9 atoms, 9 k-points, spin-polarised): 9 to 15 s each on 4 vCPUs (Intel Xeon).", "PBEsol+U search for the lowest filling of the orbitals (9 atoms, 9 k-points, spin-polarised, light settings): 12 s on 4 vCPUs (Intel Xeon).", "Together these used 2.1 vCPU-hours."]}}